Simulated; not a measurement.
{"formula": "ZnSc2(SeO3)4", "space_group": "Pc", "property": "refractive index and optical absorption", "method": {"name": "r²SCAN by independent particles, moved to HSE06's gap, without excitons, local fields, phonons or spin–orbit coupling", "program": "dft", "known_error": "In our tests on 54 crystals with direct gaps over 1.2 eV, it missed the refractive index measured below the gap by 3% on average, while Abbe numbers were about a quarter too high, and absorption near the edge was often only half the measured."}, "notes": ["Coordinates of k are in the reciprocal axes of the conventional cell.", "The remaining notes are on the crystal's structure and ground state.", "The gap in r²SCAN is typically 20 to 30% too narrow, by our tests."], "values": {"refractive_index_at_long_wavelengths": 1.82, "electronic_permittivity": 3.31, "refractive_index_at_589_nm": 1.85, "refractive_index_at_589_nm_by_polarisation": {"along b": 1.84, "at 17° from c": 1.84, "at 14° from a": 1.88}, "birefringence_at_long_wavelengths": 0.038, "birefringence_at_589_nm": 0.04, "abbe_number": 36, "onset_of_direct_absorption_at_1_per_μm_eV": 5.69, "onset_above_band_gap_eV": 0.03, "onset_of_direct_absorption_at_10_per_μm_eV": 6.03, "direct_absorption_at_589_nm_per_μm": 0, "efficiency_of_an_ideal_solar_cell_0.5_μm_thick_by_direct_absorption_percent": 0.0}, "structure": {"cell": {"a": 8.426, "b": 8.253, "c": 8.334, "beta": 93.22}, "sites": [["Zn", "2a", 0.0007, 0.1003, 0.002], ["Sc", "2a", 0.1553, 0.2647, 0.4084], ["Sc", "2a", 0.6503, 0.2318, 0.9068], ["Se", "2a", 0.333, 0.0628, 0.1166], ["Se", "2a", 0.4802, 0.4457, 0.5841], ["Se", "2a", 0.7532, 0.177, 0.3171], ["Se", "2a", 0.9581, 0.3957, 0.7093], ["O", "2a", 0.0243, 0.4612, 0.3414], ["O", "2a", 0.128, 0.3111, 0.6525], ["O", "2a", 0.1736, 0.1847, 0.166], ["O", "2a", 0.2198, 0.0187, 0.4589], ["O", "2a", 0.3821, 0.3435, 0.4299], ["O", "2a", 0.444, 0.1978, 0.0252], ["O", "2a", 0.5802, 0.289, 0.6758], ["O", "2a", 0.629, 0.4671, 0.9847], ["O", "2a", 0.6419, 0.0136, 0.3429], ["O", "2a", 0.8028, 0.1578, 0.1191], ["O", "2a", 0.8955, 0.2502, 0.842], ["O", "2a", 0.9319, 0.1222, 0.4137]], "relaxed_in": "r²SCAN", "starting_structure": "a guess, made by putting other elements into another crystal's structure, and relaxing or resizing it with learned potentials"}, "ground_state": {"method": "r²SCAN", "program": "dft", "energy_above_hull_meV_per_atom": 0, "magnetic_order": "none"}, "notes_on_the_results": {"notes": ["Every transition is moved up by 1.11 eV, which makes the least direct gap 5.69 eV, as in HSE06. The band gap in HSE06 is 5.67 eV, and without phonons nothing is absorbed between the two.", "The transition across r²SCAN's least direct gap, at a point near k = (0.01, 0.39, 0.35), is weak: its Kane energy 2|p|²/m is 0.17 eV, as a mean over polarisations. That is summed over the 2 transitions within about 0.03 eV of the lowest. The first transition at that point whose mean Kane energy is 1 eV or more lies 0.87 eV higher.", "The polarisations' onsets lie close together: their spread, from where one reaches 1 per μm to where all do, is 0.01 eV.", "Up to 13 eV, the mean ε₂, smoothed by 0.1 eV, has a peak of 4.6 at 7.9 eV.", "The onsets share the error of HSE06's gap. In our tests on crystals other than halides to which it gave 4 to 6 eV, HSE06 missed 14 measured band gaps by 0.4 eV on average, nearly always too narrow, and 28 edges of absorption by as much, either way."]}, "run_times": {"this_property": ["HSE06 single point with band energies (38 atoms, 12 k-points, bands at 10 k-points): 1.7 min on 16 vCPUs (AMD EPYC).", "r²SCAN single point with independent-particle optics (38 atoms, 36 k-points, 18-point k-mesh for the optics, 310 bands, k·p interpolation between the k-points): 60 s on 16 vCPUs (AMD EPYC).", "r²SCAN single point with independent-particle optics (38 atoms, 36 k-points, 1 k-point for the optics, 95 empty bands): 44 s on 16 vCPUs (AMD EPYC).", "Together these used 55 vCPU-minutes."]}}